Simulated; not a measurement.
{"formula": "PdPt3Se8", "space_group": "R-3m", "property": "plasma frequency and Fermi velocity", "method": {"name": "r²SCAN+rVV10", "program": "Our DFT code and BoltzTraP2 26.3.1", "known_error": "In our tests on 28 metals, its plasma frequencies missed the measured ones by 13% in the median and were mostly too high, most of all in the magnets Fe and FeSn, at 1.7 and 2.6 times the measured."}, "notes": ["BoltzTraP2 interpolated the bands from 231 irreducible k-points. The sums over the Fermi surface are at 300 K, without spin–orbit coupling. The plasma frequency is Drude's, unscreened. All electrons are taken to have one mean free path λ, which isn't calculated. Correlations that make electrons heavier are left out."], "caution": "Some of these results are doubtful; see the notes after them.", "values": {"plasma_frequency_eV": 0.57, "rms_fermi_velocity_1e5_m_per_s": 2.15, "resistivity_times_mean_free_path_1e-16_ohm_m2": 366, "lowest_plasma_frequency_eV": 0.53, "highest_plasma_frequency_eV": 0.64, "resistivity_times_mean_free_path_along_best_axis_1e-16_ohm_m2": 263, "resistivity_times_mean_free_path_along_worst_axis_1e-16_ohm_m2": 456}, "structure": {"cell": {"a": 7.375, "c": 17.226}, "sites": [["Pd", "3a", 0, 0, 0], ["Pt", "9e", 0.5, 0, 0], ["Se", "6c", 0, 0, 0.2564], ["Se", "18h", 0.1662, 0.8338, 0.5897]], "relaxed_in": "r²SCAN+rVV10", "starting_structure": "a calculated one from the Alexandria database"}, "ground_state": {"method": "r²SCAN+rVV10", "program": "our DFT code", "energy_above_hull_meV_per_atom": 18, "magnetic_order": "none"}, "repeats": [{"of": "a sum over the Fermi surface", "report": ["Fermi surface at 300 K, on the structure that our DFT code relaxed, by BoltzTraP2 on VASP's bands in r²SCAN+rVV10 without spin–orbit coupling.", "The plasma frequency is 0.53 eV in the ab plane and 0.64 along c, with a root mean square of 0.57. The root-mean-square velocity is 2.14 × 10⁵ m/s. On its own k-mesh and at 300 K, this sum has 0.061 states per eV and atom at the Fermi level.", "With one mean free path for all electrons, the resistivity times that path is 459 × 10⁻¹⁶ Ω m² in the ab plane and 266 along c, with a harmonic mean of 369.", "Each run chooses its own uniform k-mesh, which here has 2,197 points, so part of any difference from another run may be the mesh's."], "run_times": {"this_calculation": ["BoltzTraP2, band interpolation and Boltzmann transport, 3 runs (12 atoms): from 2 s (4 bands, 231 irreducible k-points) to 4 s (4 bands, 85 irreducible k-points) on 4 vCPUs, summing to 9 s."]}}], "notes_on_the_results": {"notes": ["The plasma frequency is 0.53 eV in the ab plane and 0.64 along c, with a root mean square of 0.57. On their own k-mesh, these sums have 0.061 states per eV and atom at the Fermi level.", "The resistivity times λ is 456 × 10⁻¹⁶ Ω m² in the ab plane and 263 along c, with a harmonic mean of 366.", "In this method it has few carriers, whose number rests on a slight overlap of the bands, so these figures are only rough.", "The remaining notes are on the crystal's structure and ground state.", "The crystal's relaxation began in space group C2/m with 12 atoms in the primitive cell, and ended within 0.03 Å of the higher symmetry of space group R-3m.", "The ground state's bands, in r²SCAN+rVV10, touch or overlap only slightly, and that functional can close a real gap."]}, "run_times": {"this_property": ["Our DFT code, r²SCAN+rVV10 single point with band energies, 5 runs (12 atoms, 243 k-points): from 11 s (bands at 44 k-points) to 28 s (bands at 320 k-points) on 16 vCPUs (AMD EPYC), summing to 1.8 min.", "BoltzTraP2, band interpolation and Boltzmann transport, 3 runs (12 atoms): from 3 s (3 bands, 44 irreducible k-points) to 4 s (4 bands, 231 irreducible k-points) on 4 vCPUs (AMD EPYC), summing to 10 s.", "Together these used 29 vCPU-minutes."]}}